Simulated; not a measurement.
{"formula": "Li5FeBr8", "space_group": "Cmmm", "property": "altermagnetism and spin splitting", "method": {"name": "r²SCAN+U (U = 2.5 eV on Fe)", "program": "dft", "known_error": "Its classing of a given order agreed with a second analysis for all 137 antiferromagnets in our tests, so it is as sure as the calculated order and structure."}, "notes": ["These values belong to the calculated collinear order, which may well not be the real one, and another order would have others.", "In the calculated order, spins are opposed in half of the Fe–Fe pairs at 6.68 Å and in all at 7.73 Å. The real crystal's pattern can be another.", "The remaining notes are on the crystal's structure and ground state.", "In our tests on five chlorides and bromides, the gap in r²SCAN with a U was up to 1.5 eV too narrow.", "r²SCAN+U can choose the wrong magnetic order, or give one to a crystal that really has none."], "values": {"is_altermagnet": false, "largest_spin_moment_within_a_sphere_μB": 4.03}, "structure": {"cell": {"a": 7.752, "b": 10.878, "c": 7.729}, "sites": [["Li", "2a", 0, 0, 0], ["Li", "8m", 0.25, 0.25, 0.2333], ["Fe", "2d", 0, 0, 0.5], ["Br", "4i", 0, 0.2505, 0], ["Br", "4j", 0, 0.2368, 0.5], ["Br", "8o", 0.2345, 0, 0.2654]], "relaxed_in": "r²SCAN+U (U = 2.5 eV on Fe)", "starting_structure": "a guess, made by putting other elements into a structure that a learned potential had relaxed, and scaling its cell"}, "ground_state": {"method": "r²SCAN+U", "program": "dft", "energy_above_hull_meV_per_atom": 4, "magnetic_order": "antiferromagnetic"}, "notes_on_the_results": {"notes": ["It isn't an altermagnet, since a translation takes one spin's atoms to the other's, which makes the two spins' bands the same at every k-point. None of the orders that were searched is one."]}}